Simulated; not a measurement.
{"formula": "TaI2Cl2", "space_group": "Immm", "property": "relaxed structure and formation energy", "method": {"name": "r²SCAN+rVV10", "program": "dft", "known_error": "On crystals of molecules or chains in our tests, it missed measured formation enthalpies by 0.07 eV per atom and volumes by 3% on average. Its competing phases and elements may have used any of our builds. Put on one zero, their energies agreed within 0.13 meV per atom in nine of ten, but about one magnetic run in fifty ended in another state."}, "notes": ["A learned potential took the relaxation's first steps, and DFT finished it. No distortion of lower symmetry was looked for, except any that an order of spins or orbitals brings, so the crystal may be unstable against one.", "The values with spin–orbit coupling rest on a further run, with no atom moved. All the others leave it out.", "The hull is built from a list of measured and predicted phases of these elements, in the same method. Most of those were relaxed by a learned potential and then loosely by DFT, which in a few left the potential's cell as it was.", "In our tests the cohesive energies of 22 transition metals missed by 0.4 eV per atom on average, and a compound carries its elements' errors in proportion.", "A label such as I1 counts that element's sites, in the structure's order.", "The formation energy is relative to bcc Ta, solid I₂ and Cl₂ molecules.", "Our list of phases has no other structure of this formula, so none was compared.", "The gap of a halide in r²SCAN+rVV10 is typically 25 to 35% too narrow, by our tests."], "values": {"formation_energy_eV_per_atom": -1.111, "energy_above_hull_meV_per_atom": 0, "cohesive_energy_eV_per_atom": 3.89, "band_gap_eV": 1.35, "gap_is_direct": false, "least_direct_gap_eV": 1.36, "density_g_per_cm3": 5.57, "volume_Å3_per_atom": 30.13, "magnetic_order": "none", "formation_energy_with_spin_orbit_eV_per_atom": -1.102, "band_gap_with_spin_orbit_eV": 1.29, "least_direct_gap_with_spin_orbit_eV": 1.29, "dimensions_of_bonding": 1, "is_polar": false, "nearest_neighbours_Å": {"Ta–Cl": 2.32, "Ta–I": 2.75}, "neighbours": {"Ta": "2 Cl at 2.32 Å (172° apart), 4 I (2 at 2.75 and 2 at 2.90 Å) and 1 Ta at 3.12 Å [TaCl₂I₄ octahedron, angles 82 to 111°]", "I1": "2 Ta at 2.75 Å (69° apart)", "I2": "2 Ta at 2.90 Å (98° apart)", "Cl": "1 Ta at 2.32 Å"}, "lowest_mixture_of_other_formulas": [{"formula": "TaI5", "space_group": "Pnma", "share_of_atoms": 0.48, "formation_energy_eV_per_atom": -0.528, "structure_is_from": "the Materials Project"}, {"formula": "Ta2Cl5", "space_group": "Ia-3d", "share_of_atoms": 0.28, "formation_energy_eV_per_atom": -1.591, "structure_is_from": "the Materials Project"}, {"formula": "TaCl5", "space_group": "C2/m", "share_of_atoms": 0.24, "formation_energy_eV_per_atom": -1.654, "structure_is_from": "the Materials Project"}], "energy_above_that_mixture_meV_per_atom": -15}, "structure": {"cell": {"a": 7.503, "b": 8.182, "c": 9.816}, "sites": [["Ta", "4e", 0.208, 0, 0], ["I", "4i", 0, 0, 0.231], ["I", "4j", 0.5, 0, 0.1936], ["Cl", "8n", 0.23, 0.2826, 0]], "relaxed_in": "r²SCAN+rVV10", "before_relaxation": {"source": "a calculated one from the Materials Project", "space_group": "Immm", "cell": {"a": 7.562, "b": 8.396, "c": 10.186}, "sites": [["Ta", "4e", 0.208, 0, 0], ["I", "4i", 0, 0, 0.2226], ["I", "4j", 0.5, 0, 0.1871], ["Cl", "8n", 0.2298, 0.2752, 0]]}}, "notes_on_the_results": {"notes": ["Through its 4 I and 2 Cl, Ta shares edges with 2 Ta.", "The strongest bonds, judged by their lengths, form chains, and the shortest contact between those is Cl–Cl at 3.56 Å.", "No moments survive from a start with parallel spins.", "The band gap is indirect, from a point near k = (0, 0, 0.33) to Γ. At their nearest, the two edges' k-points lie 0.21 Å⁻¹ apart. The least direct gap lies at Γ. Here k is in the reciprocal axes of the conventional cell."]}, "run_times": {"relaxation_and_ground_state": ["r²SCAN+rVV10 single point, 2 runs (10 atoms, 3×3×3 k-mesh): 8 s and 11 s (spin-polarised) on 4 vCPUs (AMD EPYC).", "r²SCAN+rVV10 relaxation (10 atoms, 3×3×3 k-mesh, 9 steps): 16 s on 4 vCPUs (AMD EPYC).", "r²SCAN+rVV10 relaxation (10 atoms, 5×5×5 k-mesh, 2 steps): 9 s on 16 vCPUs (AMD EPYC).", "r²SCAN+rVV10 single point with band energies (10 atoms, 3×3×3 k-mesh, bands at 55 k-points): 6 s on 16 vCPUs (AMD EPYC).", "r²SCAN+rVV10 single point with band energies (10 atoms, 3×3×3 k-mesh, bands at 24 k-points): 9 s on 4 vCPUs (AMD EPYC).", "r²SCAN+rVV10+SOC single point with band energies (10 atoms, 3×3×3 k-mesh, bands at 12 k-points): 10 s on 16 vCPUs (AMD EPYC).", "Together these used 9.6 vCPU-minutes."]}}